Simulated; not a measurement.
{"capacitor": "A film of tetragonal (P4mm) BaTiO₃ (001), 16 cation planes thick, ending in TiO₂ below and BaO above, at the polar bulk's lattice, between Al(001) electrodes", "model": "It's a periodic stack at 0 K, which starts as one domain with abrupt, coherent interfaces, though the search may move their outermost anions. One slab of the electrode joins the film's top to the next image's bottom, which shorts the capacitor. The cell's area is 15.7 Å², each plane has 1 of the film's cations, and the electrodes are strained onto it. All but three planes at each face of the film move sideways as one, so in its middle the octahedra can't tilt, nor the film polarise in its plane. Each electrode is centred on the fourfold axis of a simple perovskite's cell, and the stack is held to whatever symmetry it has.", "method": "Plane-wave PAW DFT in VASP 6.6.1 at 520 eV, with 9 irreducible k-points, Gaussian smearing of 0.15 eV and no spin. For each face the learned potential PET-MAD proposed structures, from the registries that keep a simple perovskite's fourfold axis, at one orientation of the electrode. The whole stack's atoms and its third cell vector were then relaxed in r²SCAN+rVV10, with PET-MAD proposing the steps. Every other method is a single point on that structure. A barrier is the distance from the Fermi level to the film's band edge, extrapolated to its outermost cations along the straight line of the electrostatic potential at its middle's atoms, whose slope is the field. In a polar (001) fluorite that line is fitted with a tail from each face, which falls to 31% a plane, so its field is the one that the middle would have without the faces' distortions. r²SCAN+rVV10's edges are those of a crystal that repeats the film's middle, on a Γ-centred mesh and without spin–orbit coupling. Each other method's edges are those, moved by its difference from r²SCAN+rVV10 in the bulk. r²SCAN+rVV10, PBEsol, LDA and RPBE, whose gaps are too small, are each self-consistent in the whole stack, as is TASK, whose gap is wider. The values with HSE06's edges keep r²SCAN+rVV10's potential and Fermi level in the stack. The polarisation is the Berry phase of the crystal that repeats the middle, and the displacement field adds the electrons' response to the film's field, by PBEsol's optical permittivity. A layer's offset is null where it lacks a fifth or more of the bulk's anions. A contact is a pair within 1.2 times the sum of its covalent radii, and isn't a bond where anions lie between two metals.", "known_errors": "These ideal interfaces miss our marks against measured ones, which are rough, oxidised and full of defects. Our 52 barriers with HSE06's edges are a mean of 0.6 eV (28%) off, counting three that we couldn't calculate as wholly wrong, and their changes between electrodes 0.47 eV (94%), with 71% of signs right. In GaN the Fermi level always came out too near the valence band, by up to 1.2 eV. In our own tests, HSE06 in the whole stack differed from its edges alone by a mean of 0.15 eV, and by up to 0.7 (25%). An electrode twice as thick moved two stacks' barriers by up to 0.07 eV (3%), and Quantum ESPRESSO matched VASP's PBEsol barriers to a mean of 0.01 eV (under 1%). The barriers' changes on switching also miss our mark. Eight are a mean of 0.7 eV (130%) from measured ones, which is worse than guessing no change. SrRuO₃'s screening length on BaTiO₃ is 2.1 and 3.4 times two measured ones. An electrode twice as thick moved two stacks' changes by 0.05 eV (14 and 10%). Faces of nearly the same energy can have very different barriers, and the search can miss a lower one. Between HfO₂, Hf₀.₅Zr₀.₅O₂ and ZrO₂ on one electrode, beyond the usual shift between those films, 30% of the barriers differed by over 0.25 eV (14% of their mean), and the worst by 2.5 eV, which can reverse the change on switching. So such a difference may come from the face that was found, and not from the film or electrode.", "numerical_checks": {"polarised_upwards": "The relaxation took 39 DFT points, and left a largest force of 0.007 eV/Å. A single point with spin ended with moments of up to 0.15 µB, on Ti, and an energy 0.016 eV a cell lower. A finer k-mesh moves PBEsol's barriers by up to 0.024 eV (1.3% of its gap), and the voltage across the film from -0.390 to -0.389 V (by 0%). Spin moves r²SCAN+rVV10's barriers by up to 0.030 eV (1.3% of its gap), and the voltage across the film from -0.392 to -0.414 V (by 6%).", "polarised_downwards": "The relaxation took 44 DFT points, and left a largest force of 0.006 eV/Å. A single point with spin ended with moments of up to 0.12 µB, on Ti, and an energy 0.013 eV a cell lower. A finer k-mesh moves PBEsol's barriers by up to 0.029 eV (1.6% of its gap), and the voltage across the film from -0.420 to -0.411 V (by 2%). Spin moves r²SCAN+rVV10's barriers by up to 0.011 eV (0.5% of its gap), and the voltage across the film from -0.423 to -0.436 V (by 3%)."}, "doubts": ["Some of these results are doubtful; see the notes after them."], "the_film's_bulk": {"lattice": "stress-free", "atoms_in_its_cell": 5, "that_cell's_r²SCAN+rVV10_edges_A": [3.965, 3.965, 4.061], "angles_deg": [90.0, 90.0, 90.0], "gaps_eV": {"r²SCAN+rVV10": 2.23, "PBEsol": 1.83, "LDA": 1.78, "RPBE": 1.91, "TASK": 2.62, "HSE06": 3.33}, "the_polar_phase's_r²SCAN+rVV10_polarisation_across_the_film_uC_per_cm2": 34.4, "its_PBEsol_optical_permittivity": 5.65}, "the_electrodes": {"crystal": "fcc Al", "face": "Al(001)", "r²SCAN+rVV10_bulk_a_b_c_A": [3.984, 3.984, 3.984], "principal_strains_to_fit_the_film_percent": [-0.5, -0.5], "atomic_planes": 5, "atoms_in_its_first_plane": {"Al": 2}}, "polarised_upwards": {"outcome": "Its polar displacements reverse part of the way across, and point inwards on both sides, so its polarisation and field are only means over two opposed domains.", "between_the_outermost_cation_planes_A": 30.07, "r²SCAN+rVV10_in_the_middle": {"upward_polarisation_of_its_structure_at_no_field_uC_per_cm2": -9.7, "upward_displacement_field_uC_per_cm2": -10.4, "strain_across_the_film_percent": -1.1}, "r²SCAN+rVV10_cation_planes_from_the_bottom": {"height_A": [0.0, 1.98, 4.03, 5.99, 8.03, 9.99, 11.99, 13.98, 15.94, 17.98, 19.93, 22.0, 23.96, 26.06, 28.03, 30.07], "cations'_offset_above_their_layer's_anions_A": [0.23, 0.13, 0.14, 0.09, 0.08, 0.04, 0.01, -0.03, -0.07, -0.08, -0.13, -0.12, -0.16, -0.17, -0.19, -0.52], "that_offset_in_the_bulk_A": [0.14, 0.13, 0.14, 0.13, 0.14, 0.13, 0.14, 0.13, 0.14, 0.13, 0.14, 0.13, 0.14, 0.13, 0.14, 0.13], "states_at_the_Fermi_level_per_eV_and_cation": [0.94, 0.013, 0.72, 0.01, 0.84, 0.013, 1.1, 0.013, 0.91, 0.01, 0.64, 0.0075, 0.54, 0.0069, 0.6, 0.019], "cations'_mean_Bader_charge_e": [2.02, 1.56, 2.25, 1.56, 2.26, 1.55, 2.26, 1.55, 2.26, 1.56, 2.26, 1.56, 2.26, 1.56, 2.22, 1.48]}, "r²SCAN+rVV10_interfaces": {"bottom": {"outermost_cations_to_the_electrode's_first_plane_A": 2.11, "that_plane's_buckling_A": 0.0, "outermost_non-metals'_heights_beyond_those_cations_A": {"O": [0.22, 0.23]}, "contacts_from_the_film_to_the_electrode": [{"pair": "O–Al", "per_nm2": 12.7, "shortest_and_mean_A": [1.88, 1.88]}, {"pair": "Ti–Al", "per_nm2": 25.4, "shortest_and_mean_A": [2.89, 2.89]}], "Bader_charge_of_the_electrode's_nearer_half_e_per_nm2": 6.26, "outermost_non-metals'_mean_Bader_charges_e": {"O": -1.47}, "search": "Of 4 structures relaxed on PET-MAD, no other was distinct and low enough to try in DFT."}, "top": {"outermost_cations_to_the_electrode's_first_plane_A": 2.81, "that_plane's_buckling_A": 1.02, "outermost_non-metals'_heights_beyond_those_cations_A": {"O": [0.52]}, "contacts_from_the_film_to_the_electrode": [{"pair": "O–Al", "per_nm2": 6.4, "shortest_and_mean_A": [1.78, 1.78]}, {"pair": "Ba–Al", "per_nm2": 31.8, "shortest_and_mean_A": [3.32, 3.56]}], "Bader_charge_of_the_electrode's_nearer_half_e_per_nm2": 3.21, "outermost_non-metals'_mean_Bader_charges_e": {"O": -1.58}, "search": "Of 4 structures relaxed on PET-MAD, no other was distinct and low enough to try in DFT."}}, "r²SCAN+rVV10_structure": {"formula": "Ti8O24Ba8Al10", "cell_A": [[3.965, 0.0, 0.0], [0.0, 3.965, 0.0], [0.0, 1.983, 43.437]], "atoms_x_y_z_A": "Al 1.98 1.98 -4.14; Al 3.97 0.00 -4.05; Al 1.98 3.97 -2.11; Al 3.97 1.98 -2.11; O 3.97 1.98 -0.23; O 1.98 0.00 -0.22; Ti 1.98 1.98 0.00; O 1.98 1.98 1.84; Ba 3.97 0.00 1.98; O 1.98 0.00 3.89; O 3.97 1.98 3.89; Ti 1.98 1.98 4.03; O 1.98 1.98 5.90; Ba 3.97 0.00 5.99; O 1.98 0.00 7.95; O 3.97 1.98 7.95; Ti 1.98 1.98 8.03; O 1.98 1.98 9.95; Ba 3.97 3.97 9.99; O 1.98 0.00 11.98; O 3.97 1.98 11.98; Ti 1.98 1.98 11.99; Ba 3.97 0.00 13.98; O 1.98 1.98 14.01; Ti 1.98 1.98 15.94; O 1.98 0.00 16.01; O 3.97 1.98 16.01; Ba 3.97 0.00 17.98; O 1.98 1.98 18.06; Ti 1.98 1.98 19.93; O 1.98 3.97 20.05; O 3.97 1.98 20.05; Ba 3.97 0.00 22.00; O 1.98 1.98 22.13; Ti 1.98 1.98 23.96; O 1.98 0.00 24.12; O 3.97 1.98 24.12; Ba 3.97 0.00 26.06; O 1.98 1.98 26.23; Ti 1.98 1.98 28.03; O 1.98 0.00 28.23; O 3.97 1.98 28.23; Ba 3.97 0.00 30.07; O 1.98 1.98 30.59; Al 1.98 1.98 32.37; Al 3.97 0.00 33.39; Al 1.98 3.97 35.26; Al 3.97 1.98 35.27; Al 1.98 1.98 37.31; Al 3.97 3.97 37.35"}}, "polarised_downwards": {"outcome": "Its polar displacements reverse part of the way across, and point inwards on both sides, so its polarisation and field are only means over two opposed domains.", "between_the_outermost_cation_planes_A": 30.09, "r²SCAN+rVV10_in_the_middle": {"upward_polarisation_of_its_structure_at_no_field_uC_per_cm2": -14.8, "upward_displacement_field_uC_per_cm2": -15.5, "strain_across_the_film_percent": -1.1}, "r²SCAN+rVV10_cation_planes_from_the_bottom": {"height_A": [0.0, 1.97, 4.03, 5.98, 8.01, 9.97, 11.95, 13.95, 15.9, 17.95, 19.9, 21.99, 23.95, 26.06, 28.03, 30.09], "cations'_offset_above_their_layer's_anions_A": [0.22, 0.12, 0.13, 0.08, 0.06, 0.02, -0.02, -0.04, -0.09, -0.09, -0.14, -0.13, -0.17, -0.17, -0.2, -0.53], "that_offset_in_the_bulk_A": [-0.14, -0.13, -0.14, -0.13, -0.14, -0.13, -0.14, -0.13, -0.14, -0.13, -0.14, -0.13, -0.14, -0.13, -0.14, -0.13], "states_at_the_Fermi_level_per_eV_and_cation": [1.0, 0.014, 0.8, 0.012, 0.95, 0.013, 1.0, 0.012, 0.81, 0.0088, 0.56, 0.0066, 0.5, 0.0066, 0.6, 0.018], "cations'_mean_Bader_charge_e": [2.02, 1.56, 2.25, 1.56, 2.26, 1.55, 2.26, 1.55, 2.26, 1.56, 2.27, 1.56, 2.26, 1.56, 2.22, 1.48]}, "r²SCAN+rVV10_interfaces": {"bottom": {"outermost_cations_to_the_electrode's_first_plane_A": 2.1, "that_plane's_buckling_A": 0.0, "outermost_non-metals'_heights_beyond_those_cations_A": {"O": [0.22, 0.22]}, "contacts_from_the_film_to_the_electrode": [{"pair": "O–Al", "per_nm2": 12.7, "shortest_and_mean_A": [1.88, 1.88]}, {"pair": "Ti–Al", "per_nm2": 25.4, "shortest_and_mean_A": [2.89, 2.89]}], "Bader_charge_of_the_electrode's_nearer_half_e_per_nm2": 6.25, "outermost_non-metals'_mean_Bader_charges_e": {"O": -1.47}, "search": "Of 4 structures relaxed on PET-MAD, no other was distinct and low enough to try in DFT."}, "top": {"outermost_cations_to_the_electrode's_first_plane_A": 2.82, "that_plane's_buckling_A": 1.02, "outermost_non-metals'_heights_beyond_those_cations_A": {"O": [0.53]}, "contacts_from_the_film_to_the_electrode": [{"pair": "O–Al", "per_nm2": 6.4, "shortest_and_mean_A": [1.78, 1.78]}, {"pair": "Ba–Al", "per_nm2": 31.8, "shortest_and_mean_A": [3.33, 3.57]}], "Bader_charge_of_the_electrode's_nearer_half_e_per_nm2": 3.23, "outermost_non-metals'_mean_Bader_charges_e": {"O": -1.58}, "search": "Of 4 structures relaxed on PET-MAD, no other was distinct and low enough to try in DFT."}}, "r²SCAN+rVV10_structure": {"formula": "Ba8O24Ti8Al10", "cell_A": [[3.965, 0.0, 0.0], [0.0, 3.965, 0.0], [0.0, -1.983, 43.468]], "atoms_x_y_z_A": "Al 1.98 0.00 -6.13; Al 0.00 1.98 -6.09; Al 1.98 1.98 -4.14; Al 0.00 0.00 -4.05; Al 1.98 0.00 -2.10; Al 0.00 1.98 -2.10; O 1.98 0.00 -0.22; O 0.00 1.98 -0.22; Ti 1.98 1.98 0.00; O 1.98 1.98 1.85; Ba 0.00 0.00 1.97; O 1.98 0.00 3.90; O 0.00 1.98 3.90; Ti 1.98 1.98 4.03; O 1.98 1.98 5.90; Ba 0.00 0.00 5.98; O 0.00 1.98 7.94; O 1.98 0.00 7.95; Ti 1.98 1.98 8.01; O 1.98 1.98 9.95; Ba 0.00 0.00 9.97; Ti 1.98 1.98 11.95; O 1.98 0.00 11.97; O 0.00 1.98 11.97; Ba 0.00 0.00 13.95; O 1.98 1.98 13.99; Ti 1.98 1.98 15.90; O 1.98 0.00 15.99; O 0.00 1.98 15.99; Ba 0.00 0.00 17.95; O 1.98 1.98 18.05; Ti 1.98 1.98 19.90; O 1.98 0.00 20.04; O 0.00 1.98 20.04; Ba 0.00 0.00 21.99; O 1.98 1.98 22.13; Ti 1.98 1.98 23.95; O 1.98 0.00 24.12; O 0.00 1.98 24.12; Ba 0.00 0.00 26.06; O 1.98 1.98 26.23; Ti 1.98 1.98 28.03; O 1.98 0.00 28.23; O 0.00 1.98 28.23; Ba 0.00 0.00 30.09; O 1.98 1.98 30.61; Al 1.98 1.98 32.40; Al 0.00 0.00 33.41; Al 1.98 0.00 35.28; Al 0.00 1.98 35.29"}}, "notes_on_the_results": {"doubts": ["With the film polarised upwards, it didn't keep its starting state throughout. Its polar displacements reverse part of the way across, and point inwards on both sides, so its polarisation and field are only means over two opposed domains.", "With the film polarised upwards, the top electrode's plane 1, counted from the film, rearranged, with atoms 0.5 Å (rms) from its crystal's sites.", "With the film polarised upwards, in r²SCAN+rVV10 a band edge at a face is past the Fermi level, so carriers have spilled into the film and fill its middle. ", "With the film polarised upwards, the potential in the film's middle strays 0.10 eV (rms) from a straight line, so its field and barriers are rough.", "With the film polarised downwards, it didn't keep its starting state throughout. Its polar displacements reverse part of the way across, and point inwards on both sides, so its polarisation and field are only means over two opposed domains.", "With the film polarised downwards, the top electrode's plane 1, counted from the film, rearranged, with atoms 0.5 Å (rms) from its crystal's sites.", "With the film polarised downwards, in r²SCAN+rVV10 a band edge at a face is past the Fermi level, so carriers have spilled into the film and fill its middle. ", "With the film polarised downwards, the potential in the film's middle strays 0.08 eV (rms) from a straight line, so its field and barriers are rough."]}, "run_times": ["r²SCAN+rVV10 relaxation of the film's bulk crystal in VASP (5 atoms): 494 s on 32 vCPUs (AMD EPYC).", "r²SCAN+rVV10, PBEsol, LDA, RPBE, TASK band edges of the film's bulk crystal in VASP (5 atoms): 51 s on 32 vCPUs (AMD EPYC).", "HSE06 band edges of the film's bulk crystal in VASP (5 atoms): 881 s on 32 vCPUs (AMD EPYC).", "r²SCAN+rVV10 Berry phases and PBEsol optical permittivity of the film's bulk crystal in VASP (5 atoms): 1,003 s on 32 vCPUs (AMD EPYC).", "r²SCAN+rVV10 relaxation of an electrode's bulk crystal in VASP (4 atoms): 194 s on 16 vCPUs (AMD EPYC).", "search for an interface's structure with the learned potential PET-MAD, 4 runs (27 to 28 atoms): 25 to 27 s each on 8 vCPUs (AMD EPYC, Intel Xeon).", "first relaxation of a capacitor with the learned potential PET-MAD, 2 runs (50 atoms): 14 s each on 8 vCPUs (AMD EPYC).", "r²SCAN+rVV10 relaxation of a capacitor in VASP, with steps from PET-MAD, 7 runs (50 atoms): 647 to 3,108 s each on 32 vCPUs (AMD EPYC, Intel Xeon).", "r²SCAN+rVV10 single point of a capacitor in VASP, with Bader charges by critic2, 6 runs (50 atoms): 291 to 465 s each on 32 vCPUs (AMD EPYC, Intel Xeon).", "PBEsol, LDA, RPBE single points of a capacitor in VASP, 2 runs (50 atoms): 366 to 374 s each on 32 vCPUs (AMD EPYC).", "PBEsol single point of a capacitor in VASP, 2 runs (50 atoms): 224 to 292 s each on 32 vCPUs (AMD EPYC).", "r²SCAN+rVV10 single point of a capacitor with spin in VASP, 2 runs (50 atoms): 793 to 1,997 s each on 32 vCPUs (AMD EPYC, Intel Xeon).", "TASK single point of a capacitor in VASP, 2 runs (50 atoms): 303 to 847 s each on 32 vCPUs (AMD EPYC).", "r²SCAN+rVV10 band edges and Berry phase of a crystal that repeats the film's middle in VASP, 2 runs (5 atoms): 70 to 104 s each on 32 vCPUs (AMD EPYC, Intel Xeon)."]}